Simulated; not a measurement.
{"formula": "Ba2NiPd3Sb4", "space_group": "P-4m2", "property": "Mössbauer parameters", "of": {"nucleus": "121Sb"}, "method": {"name": "r²SCAN", "program": "dft", "known_error": "In our tests its isomer shifts missed 16 measured ones by 0.5 mm/s on average, and its quadrupole couplings missed 83 measured ones of various elements, three of them Sb's, by 10% in the median."}, "notes": ["The parameters are for atoms at rest. Velocities are for the γ ray of 37.13 keV. The coupling is eQVzz, for the ground level's tabulated quadrupole moment Q of −543 mb (Stone, IAEA, INDC(NDS)-0833, 2021). A site's number counts its element's sites in the structure's order.", "The isomer shift is against InSb, from the density at the nucleus by a straight line that is fitted to the measured shifts of 16 sites. In our tests that line put InSb itself at +0.47 mm/s, and not at zero. How well it ranks similar crystals hasn't been tested.", "Spin–orbit coupling is left out, which can move the gradients at and beside Sb. In our tests it moved some heavy elements' by next to nothing, and Bi's in Bi₂Se₃ by over half.", "Where the asymmetry is near 1, the signs and Vzz's axis say little."], "values": {"sites": {"Sb1": {"isomer_shift_mm_per_s": -0.74, "quadrupole_coupling_mm_per_s": 10.48, "Vzz_1e21_V_per_m2": -23.9, "asymmetry": 0, "Vzz_axis": "along c"}, "Sb2": {"isomer_shift_mm_per_s": -0.78, "quadrupole_coupling_mm_per_s": 10.94, "Vzz_1e21_V_per_m2": -24.9, "asymmetry": 0, "Vzz_axis": "along c"}, "Sb3": {"isomer_shift_mm_per_s": 1.16, "quadrupole_coupling_mm_per_s": -1.85, "Vzz_1e21_V_per_m2": 4.23, "asymmetry": 0.84, "Vzz_axis": "along c (towards a neighbouring Pd)"}}, "mean_isomer_shift_mm_per_s": 0.2}, "structure": {"cell": {"a": 4.725, "c": 10.774}, "sites": [["Ba", "2g", 0, 0.5, 0.2426], ["Ni", "1a", 0, 0, 0], ["Pd", "1b", 0.5, 0.5, 0], ["Pd", "2g", 0, 0.5, 0.6264], ["Sb", "1c", 0.5, 0.5, 0.5], ["Sb", "1d", 0, 0, 0.5], ["Sb", "2g", 0, 0.5, 0.8832]], "relaxed_in": "r²SCAN", "starting_structure": "a calculated one from the Alexandria database"}, "ground_state": {"method": "r²SCAN", "program": "dft", "energy_above_hull_meV_per_atom": 25, "magnetic_order": "none"}, "notes_on_the_results": {"notes": ["By Löwdin's projections, Sb1's valence shell holds 1.63 s and 3.35 p electrons, of which the p orbital along the axis of Vzz holds 1.28 electrons, and the two across it 1.04 each on average; Sb2's valence shell holds 1.63 s and 3.35 p electrons, of which the p orbital along the axis of Vzz holds 1.29 electrons, and the two across it 1.03 each on average; Sb3's valence shell holds 1.56 s and 3.62 p electrons, of which the p orbital along the axis of Vzz holds 1.19 electrons, and the two across it 1.22 each on average. These counts move charge from anions to cations, so they compare only between sites with like neighbours, and to about 0.03 electron. In our tests such counts followed large changes of a gradient, but not always those of about 10%. In a few test crystals an s electron was worth about −19 mm/s of shift, and a p electron +1."]}, "run_times": {"this_property": ["r²SCAN single point with electric field gradients (10 atoms, 1,620 k-points): 38 s on 16 vCPUs (AMD EPYC).", "r²SCAN single point with electric field gradients (10 atoms, 768 k-points): 83 s on 4 vCPUs (AMD EPYC).", "r²SCAN single point (10 atoms, 384 k-points): 53 s on 4 vCPUs (AMD EPYC).", "Together these used 19 vCPU-minutes."]}}